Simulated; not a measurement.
{"material": "amorphous SiO₂/largely crystalline HfO₂ with an oxide layer of Th, at 10.9×10¹⁴ cations/cm²", "family": "thinner and thicker dipole layers between amorphous silica and largely crystalline hafnia", "design": {"dopant": "Th", "codopant": null, "share": 50, "cations": 12}, "added_cations_1e14_per_cm2": {"Th": 10.88}, "method": "Learned potentials made this structure. NEP89 quenched the two films, and PET-MAD relaxed them, and then, with every mass set to 25 u, melted the middle of the stack at 5000 K, held it at 3200 K for 4.5 ps, cooled it to 1400 K in 9 ps and then to 100 K, and relaxed it. r²SCAN at 500 eV (PAW, Γ point, dipole correction) then relaxed it for up to 12 steps, towards 0.12 eV/Å. Atoms tagged 0 stayed where the potentials put them, and those tagged 2 moved as one body. The undoped stacks' and crystalline oxides' values were calculated beforehand in the DFT code, with the same PAW files. A threshold shift is the vacuum step of a blank, which is the same stack with a layer of HfO₂, less this stack's. The blank's layer has as many cations as this one. What HSE06 adds to the blank is taken from a blank with eight. No cell was tested for whether bonds still join the silica to the hafnia.", "check_against_measurements": "At this dose the method failed its check. With La, Al and Y, mean shifts from the blank were 0.37 V off, where predicting no shift gives 0.29, though the three came out in the measured order. From the stack with no layer, which wasn't the check's zero, they were 0.20 V off. The measured values were interpolated or scaled from other doses, and the other elements and quantities are unchecked at this one. No measured shift was compared for Th.", "limits": "There is no silicon channel, gate metal or fixed charge, and the layer was put at the interface by hand. The potentials have no explicit long-range electrostatics. PET-MAD's energies favour large dipoles more than r²SCAN's do, so it probably exaggerates differences between layers. The slab's free faces can set its gap. The melt's height is fixed by an assumed volume for each oxide, which the added thickness mostly repeats.", "note": "This is one small glass. Its step scatters from glass to glass by 0.6 to 1.2 V, depending on the layer, so only the mean of many is a prediction. A state's shares are as the DFT code divides it among the atoms, and another division would give other shares.", "zero_of_the_shifts": "The blank only adds HfO₂ to HfO₂, which should shift nothing, yet its vacuum step lies 0.41 ± 0.05 V from that of the stack with no layer, for an unknown cause. So the zero of these shifts is unsure by about that much, and those from the blank were mostly more negative than the measured ones.", "threshold_shift_of_all_cells_V": {"mean": -0.515, "standard_error": 0.069, "cells": 127, "mean_from_the_stack_with_no_layer": -0.105}, "r2SCAN": {"vacuum_step_hafnia_less_silica_eV": -2.652, "slab_gap_eV": 1.849, "highest_filled_state_shares": {"O": 0.47, "Si": 0.52, "Hf": 0.0, "Th": 0.01}, "lowest_empty_state_shares": {"O": 0.85, "Si": 0.0, "Hf": 0.0, "Th": 0.14}, "threshold_shift_V": 1.622, "largest_force_left_eV_per_angstrom": 1.641, "dopants": {"Th": {"effective_coordination_number": 5.95, "oxygen_bond_angstrom": 2.355, "share_of_its_oxygens_on_Si": 0.45, "share_of_its_oxygens_on_Hf": 0.33}}, "Si_O_Si_bridges": 38, "oxygens_on_one_Si": 19, "O_O_bonds": 1}, "structure_from_the_learned_potentials": {"cell_angstrom": [10.5, 10.5, 31.0], "elements": "O Si O Si O O Si Si O Si O Si O O O O Si O O O O Si Si O O O Si O O O O O Si O O O O Si O O O O Si O O Si Si Si O O O Si O O Si O O O O O O Si Si O O O O O Si Si Si Si O Hf O O Hf O O O Hf Hf O O O Hf O Hf O Hf O O Hf O O O O Hf O O O O O Hf Hf O O Hf Hf O O Hf Hf O Hf O O Hf O O O O O O O O Hf O Hf O Hf O O O O O O Hf O O O Hf Hf Hf Th Th Th O O O O O O O O O O O O O Th Th Th O Th O Th O Th O O O O O O Th Th O Th O", "tags": "001110000111110001010111100110010101011101101011111100110110000000000011112222222112121111212222121111112121222222222121111222211122121211112111111111111111111111111111111111111111", "positions_angstrom": [[10.264, 2.8, 5.33], [2.263, 7.018, 6.874], [5.4, 5.582, 12.284], [6.043, 2.68, 13.981], [3.615, 7.974, 10.879], [3.798, 2.827, 8.119], [10.419, 5.594, 7.369], [8.931, 3.667, 5.838], [3.517, 6.931, 5.871], [3.667, 8.699, 12.329], [4.176, 4.437, 10.102], [3.345, 3.13, 9.648], [10.094, 8.72, 14.163], [5.852, 0.777, 10.565], [2.628, 7.058, 8.454], [5.298, 7.05, 7.695], [6.586, 6.3, 8.287], [4.958, 3.444, 14.919], [7.691, 7.498, 8.352], [8.864, 6.9, 10.638], [1.378, 5.684, 6.691], [8.956, 0.877, 10.786], [4.659, 1.112, 11.528], [8.743, 1.903, 12.084], [10.457, 0.281, 10.476], [4.754, 1.205, 6.177], [3.985, 2.627, 6.514], [9.162, 2.53, 9.841], [2.482, 5.533, 17.669], [5.816, 10.239, 8.148], [1.142, 0.468, 5.96], [5.164, 1.954, 12.816], [9.658, 3.0, 8.4], [3.972, 10.308, 12.211], [2.437, 2.69, 5.966], [1.829, 3.556, 9.991], [10.167, 6.987, 8.146], [5.528, 4.872, 10.841], [2.009, 5.97, 10.889], [3.581, 1.867, 10.623], [7.506, 3.908, 5.052], [6.54, 8.812, 10.464], [6.548, 10.18, 9.611], [3.308, 9.922, 7.27], [1.542, 9.003, 15.73], [5.055, 7.336, 6.107], [0.155, 9.418, 9.612], [9.097, 7.666, 9.21], [6.33, 5.872, 9.816], [2.42, 3.791, 12.612], [8.038, 0.312, 9.513], [1.623, 4.462, 11.359], [1.452, 8.335, 6.366], [1.031, 9.946, 8.366], [2.35, 7.309, 10.072], [0.082, 4.484, 11.813], [5.306, 8.948, 5.884], [1.171, 8.379, 10.355], [8.287, 6.044, 13.36], [5.923, 6.235, 5.242], [10.247, 4.506, 8.552], [1.723, 9.815, 6.945], [6.281, 4.722, 5.813], [6.855, 5.044, 7.303], [4.933, 3.802, 5.885], [8.547, 2.899, 7.221], [9.44, 5.187, 6.148], [0.447, 2.175, 7.815], [0.943, 2.064, 6.245], [4.836, 10.209, 6.842], [1.964, 5.53, 16.147], [1.153, 9.266, 14.146], [9.451, 5.505, 20.194], [0.449, 9.274, 20.318], [0.626, 6.45, 25.884], [0.621, 8.892, 25.946], [9.376, 2.504, 25.523], [2.372, 6.499, 23.926], [4.122, 6.449, 25.883], [2.373, 1.252, 23.942], [2.372, 7.745, 25.515], [4.456, 4.189, 20.582], [8.975, 8.465, 20.799], [9.373, 9.224, 24.133], [0.617, 8.972, 18.351], [5.875, 2.504, 25.524], [4.1, 0.022, 22.238], [5.703, 1.374, 21.858], [7.63, 0.457, 22.153], [2.439, 6.36, 21.825], [5.87, 6.503, 23.925], [0.583, 10.454, 22.17], [0.625, 5.086, 24.408], [2.373, 3.97, 24.126], [7.624, 8.892, 25.948], [0.624, 3.648, 25.942], [6.257, 3.188, 21.179], [9.373, 7.748, 25.516], [7.569, 3.553, 18.595], [4.058, 5.179, 22.296], [5.768, 0.306, 20.192], [7.924, 8.659, 18.041], [4.207, 3.262, 18.679], [9.418, 6.709, 21.777], [4.123, 10.338, 24.424], [9.575, 0.346, 19.99], [9.376, 6.5, 23.929], [0.472, 3.931, 20.663], [7.625, 10.34, 24.426], [5.875, 3.974, 24.129], [7.625, 1.206, 25.901], [2.374, 2.501, 25.524], [0.623, 10.338, 24.425], [9.377, 3.97, 24.124], [7.627, 5.086, 24.405], [0.627, 1.204, 25.901], [4.122, 8.89, 25.944], [9.494, 1.311, 21.855], [4.125, 1.204, 25.899], [5.905, 5.424, 19.766], [3.646, 7.762, 21.356], [0.669, 2.518, 22.173], [3.934, 2.484, 21.635], [5.875, 9.228, 24.136], [7.627, 3.649, 25.939], [5.874, 1.256, 23.942], [5.873, 7.746, 25.515], [0.841, 7.619, 21.349], [7.597, 9.789, 19.671], [0.874, 0.341, 13.757], [4.123, 5.086, 24.407], [2.372, 9.224, 24.133], [1.791, 2.41, 19.985], [9.374, 1.25, 23.943], [2.385, 10.242, 20.135], [7.622, 6.451, 25.879], [7.293, 3.654, 13.667], [2.305, 1.294, 21.638], [0.55, 5.293, 22.283], [6.195, 8.325, 19.972], [4.123, 3.647, 25.94], [7.64, 4.458, 20.381], [2.202, 3.508, 18.15], [4.375, 9.217, 20.339], [6.133, 7.08, 17.932], [8.486, 4.242, 11.587], [9.442, 1.917, 17.942], [1.941, 3.856, 16.009], [2.4, 4.905, 20.318], [1.604, 1.651, 17.354], [3.014, 6.075, 15.046], [4.911, 8.181, 13.259], [9.5, 0.138, 16.285], [4.926, 0.588, 17.037], [5.376, 7.905, 15.983], [6.517, 3.608, 10.92], [0.222, 3.776, 18.566], [8.264, 6.516, 16.404], [7.374, 9.376, 14.271], [3.256, 0.524, 15.07], [5.09, 5.917, 14.585], [9.012, 0.666, 14.103], [7.618, 8.085, 12.293], [4.025, 8.694, 18.439], [2.018, 2.332, 14.299], [5.794, 5.23, 16.65], [6.044, 2.652, 17.249], [0.45, 6.095, 15.891], [9.046, 4.829, 15.18], [2.264, 8.594, 13.165], [6.646, 1.441, 14.891], [10.33, 2.794, 14.427], [7.845, 5.442, 22.226], [7.53, 0.898, 18.331], [8.589, 10.037, 11.937], [5.318, 9.982, 15.017], [9.754, 8.315, 16.539], [8.328, 2.996, 16.284], [2.644, 10.196, 17.39], [9.092, 2.926, 20.741]]}, "structure_after_r2SCAN": {"cell_angstrom": [10.5, 10.5, 31.0], "elements": "O Si O Si O O Si Si O Si O Si O O O O Si O O O O Si Si O O O Si O O O O O Si O O O O Si O O O O Si O O Si Si Si O O O Si O O Si O O O O O O Si Si O O O O O Si Si Si Si O Hf O O Hf O O O Hf Hf O O O Hf O Hf O Hf O O Hf O O O O Hf O O O O O Hf Hf O O Hf Hf O O Hf Hf O Hf O O Hf O O O O O O O O Hf O Hf O Hf O O O O O O Hf O O O Hf Hf Hf Th Th Th O O O O O O O O O O O O O Th Th Th O Th O Th O Th O O O O O O Th Th O Th O", "tags": "001110000111110001010111100110010101011101101011111100110110000000000011112222222112121111212222121111112121222222222121111222211122121211112111111111111111111111111111111111111111", "positions_angstrom": [[10.264, 2.8, 5.33], [2.263, 7.018, 6.874], [5.462, 5.515, 12.106], [5.735, 2.344, 13.739], [3.743, 7.852, 10.837], [3.798, 2.827, 8.119], [10.419, 5.594, 7.369], [8.931, 3.667, 5.838], [3.517, 6.931, 5.871], [3.791, 8.641, 12.26], [4.089, 4.34, 10.122], [3.212, 3.081, 9.585], [10.122, 8.517, 13.547], [5.759, 0.741, 10.517], [2.628, 7.058, 8.454], [5.298, 7.05, 7.695], [6.586, 6.3, 8.287], [4.668, 3.042, 14.801], [7.691, 7.498, 8.352], [8.897, 6.894, 10.646], [1.378, 5.684, 6.691], [8.914, 0.89, 10.766], [4.44, 1.031, 11.312], [8.803, 1.964, 12.05], [10.412, 0.22, 10.559], [4.754, 1.205, 6.177], [3.985, 2.627, 6.514], [9.17, 2.483, 9.827], [2.238, 5.575, 17.308], [5.816, 10.239, 8.148], [1.142, 0.468, 5.96], [4.732, 2.1, 12.488], [9.658, 3.0, 8.4], [3.834, 10.241, 12.036], [2.437, 2.69, 5.966], [1.718, 3.575, 9.931], [10.167, 6.987, 8.146], [5.523, 4.737, 10.688], [1.983, 5.98, 10.87], [3.321, 1.679, 10.384], [7.506, 3.908, 5.052], [6.601, 8.776, 10.478], [6.531, 10.136, 9.616], [3.308, 9.922, 7.27], [1.36, 8.828, 15.378], [5.055, 7.336, 6.107], [0.239, 9.43, 9.648], [9.09, 7.629, 9.199], [6.346, 5.812, 9.781], [2.305, 3.811, 12.535], [8.016, 0.298, 9.519], [1.511, 4.493, 11.277], [1.452, 8.335, 6.366], [1.031, 9.946, 8.366], [2.411, 7.289, 10.065], [-0.028, 4.55, 11.718], [5.306, 8.948, 5.884], [1.242, 8.384, 10.38], [8.093, 5.894, 13.544], [5.923, 6.235, 5.242], [10.247, 4.506, 8.552], [1.723, 9.815, 6.945], [6.281, 4.722, 5.813], [6.855, 5.044, 7.303], [4.933, 3.802, 5.885], [8.547, 2.899, 7.221], [9.44, 5.187, 6.148], [0.447, 2.175, 7.815], [0.943, 2.064, 6.245], [4.836, 10.209, 6.842], [1.888, 5.636, 15.721], [1.115, 9.126, 13.776], [9.236, 5.115, 19.766], [0.159, 8.845, 19.863], [0.393, 6.062, 25.379], [0.388, 8.504, 25.441], [9.143, 2.116, 25.018], [2.139, 6.111, 23.42], [3.888, 6.061, 25.378], [2.14, 0.864, 23.436], [2.139, 7.357, 25.01], [4.269, 3.797, 20.124], [8.698, 8.032, 20.248], [9.139, 8.836, 23.627], [0.336, 8.61, 17.917], [5.642, 2.116, 25.018], [3.853, -0.408, 21.691], [5.431, 0.935, 21.366], [7.381, 0.061, 21.604], [2.193, 5.966, 21.305], [5.636, 6.115, 23.42], [0.324, 10.072, 21.679], [0.392, 4.698, 23.902], [2.14, 3.582, 23.621], [7.391, 8.504, 25.442], [0.39, 3.26, 25.437], [6.042, 2.692, 20.624], [9.14, 7.36, 25.011], [7.617, 3.45, 18.084], [3.819, 4.836, 21.798], [5.492, -0.028, 19.637], [7.57, 8.597, 17.425], [4.011, 3.139, 18.177], [9.197, 6.339, 21.315], [3.89, 9.95, 23.918], [9.312, -0.064, 19.526], [9.143, 6.112, 23.424], [0.283, 3.571, 20.166], [7.391, 9.952, 23.921], [5.642, 3.586, 23.623], [7.391, 0.818, 25.395], [2.141, 2.113, 25.019], [0.39, 9.95, 23.919], [9.144, 3.582, 23.619], [7.394, 4.698, 23.9], [0.394, 0.816, 25.395], [3.888, 8.502, 25.439], [9.276, 0.911, 21.386], [3.891, 0.816, 25.394], [5.79, 4.974, 19.399], [3.298, 7.278, 20.438], [0.446, 2.138, 21.657], [3.685, 2.081, 21.095], [5.641, 8.84, 23.631], [7.394, 3.261, 25.433], [5.641, 0.868, 23.436], [5.639, 7.358, 25.01], [0.568, 7.26, 20.995], [7.317, 9.532, 19.175], [0.989, 0.266, 13.622], [3.89, 4.698, 23.902], [2.139, 8.836, 23.628], [1.48, 1.979, 19.389], [9.141, 0.862, 23.438], [2.069, 9.871, 19.655], [7.388, 6.063, 25.373], [6.933, 3.426, 13.555], [2.053, 0.913, 21.096], [0.334, 4.893, 21.785], [5.968, 7.982, 19.436], [3.89, 3.259, 25.435], [7.489, 3.984, 20.03], [2.028, 3.515, 17.618], [4.127, 8.871, 19.692], [6.585, 6.43, 17.708], [8.397, 4.167, 11.588], [9.297, 1.658, 17.698], [1.965, 3.975, 15.566], [2.163, 4.485, 19.814], [1.56, 1.725, 16.601], [3.064, 6.17, 14.76], [5.066, 8.243, 13.245], [9.722, 0.031, 16.092], [4.361, 0.696, 16.432], [5.563, 7.155, 15.86], [6.522, 3.485, 10.714], [0.045, 3.598, 18.034], [8.575, 6.235, 16.688], [7.728, 8.962, 14.644], [3.592, 0.22, 15.178], [5.119, 5.492, 14.27], [8.927, 0.864, 14.062], [7.817, 8.084, 12.317], [3.84, 8.9, 17.719], [2.022, 2.311, 14.114], [6.526, 4.651, 16.02], [5.931, 2.538, 16.903], [0.342, 6.033, 15.378], [8.886, 4.549, 15.255], [2.36, 8.444, 13.007], [6.357, 0.931, 14.327], [10.241, 2.792, 14.325], [7.618, 5.03, 21.766], [7.25, 0.717, 17.896], [8.409, 10.151, 12.002], [5.641, 9.309, 15.35], [9.55, 8.205, 15.972], [8.163, 2.324, 15.832], [2.139, 10.129, 17.088], [8.916, 2.475, 20.17]]}, "run_times": ["melt and quench of 2 cells with the learned potential PET-MAD, 64 runs (180 atoms): 2,198 to 5,347 s each on 4 vCPUs (AMD EPYC, Intel Xeon).", "r²SCAN relaxation, 127 runs (180 atoms): 214 to 1,680 s each on 16 vCPUs (AMD EPYC, Intel Xeon).", "HSE06 single point, 4 runs (180 atoms): 546 to 1,137 s each on 16 vCPUs (AMD EPYC, Intel Xeon)."]}